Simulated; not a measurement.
{"formula": "GaAlN2", "space_group": "Pmc2_1", "property": "surface energy and band edges", "of": {"face": "(1 0 0)", "terminations": ["GaN, with AlN at 1.57 Å beneath it as cut", "AlN, with GaN at 1.57 Å beneath it as cut"]}, "method": {"name": "r²SCAN on a slab, with HSE06 for the band edges that are marked so", "program": "dft", "known_error": "In our tests on ten faces, ionisation energies were on average 0.4 eV off in HSE06 and 0.8 in r²SCAN, and up to 1.1 and 1.7 too low (MgO), and seven faces' affinities 0.3 and 0.4 eV off on average, and up to 0.9 and 1.2; the surface energy is untested."}, "notes": ["The band edges are the crystal's own, and leave out the face's states in the gap, which either side may hold.", "The cut breaks 7.2 Al–N (1.89 Å) and 7.2 Ga–N (1.94 Å) bonds per nm², for the two new faces together.", "The slab's two sides differ, so its energy and stress are their means, and any pair of numbers is in the order of the terminations.", "The slab is bare and stoichiometric. A learned potential (PET-OMat) chose its cut and starting positions, from which r²SCAN relaxed it, with its middle held. A reconstruction may have been missed.", "The remaining notes are on the crystal's structure and ground state.", "The gap in r²SCAN is typically 20 to 30% too narrow, by our tests."], "values": {"mean_surface_energy_J_per_m2": 2.23, "ionisation_energy_eV": [6.34, 6.04], "electron_affinity_eV": [2.78, 2.48], "ionisation_energy_hse06_eV": [6.76, 6.55], "electron_affinity_hse06_eV": [2.38, 2.17], "filled_surface_states_above_valence_top_eV": 0.14, "empty_surface_states_below_conduction_bottom_eV": 0.36, "mean_tensile_surface_stress_averaged_over_directions_N_per_m": -0.9, "outer_atoms_move_out_from_slab_middle_A": [{"Ga": -0.19, "N": -0.03}, {"Al": -0.2, "N": 0.01}]}, "structure": {"cell": {"a": 3.145, "b": 5.438, "c": 5.093}, "sites": [["Ga", "2a", 0, 0.1683, 0], ["Al", "2b", 0.5, 0.3342, 0.4995], ["N", "2a", 0, 0.1734, 0.385], ["N", "2b", 0.5, 0.3404, 0.8712]], "relaxed_in": "r²SCAN", "starting_structure": "an ordered model of a disordered alloy, made by putting other elements into a structure from the Materials Project or the Crystallography Open Database and relaxing it with the learned potential PET-OMat", "slab": {"atoms": 48, "thickness_A": 18.9, "surface_cell": {"a": 5.09, "b": 5.44, "gamma": 90.0}}}, "ground_state": {"method": "r²SCAN", "program": "dft", "energy_above_hull_meV_per_atom": 3, "magnetic_order": "none"}, "run_times": {"this_property": ["The learned potential PET-OMat, first guess at the structure, which DFT may not use (8 atoms): 10 s on 4 vCPUs (Intel Xeon).", "The learned potential PET-OMat, screening and relaxations of candidate slabs, 3 runs (at most 128 atoms): from 32 s (1 face) to 5.2 min (13 faces) on 16 vCPUs, summing to 6.3 min.", "r²SCAN relaxation in a fixed cell, 6 runs (cell with vacuum): from 9 s (32 atoms, 12 k-points, 4 steps) to 17 s (48 atoms, 12 k-points, 4 steps) on 16 vCPUs (AMD EPYC), summing to 79 s.", "r²SCAN single point, 10 runs: from 6 s (8 atoms, 140 k-points) to 28 s (32 atoms, 16 k-points, cell with vacuum) on 4 vCPUs (AMD EPYC), summing to 2.7 min.", "r²SCAN single point, 3 runs (48 atoms, 16 k-points, cell with vacuum): 16 to 21 s each on 16 vCPUs (AMD EPYC), summing to 54 s.", "r²SCAN single point with band energies, 3 runs (cell with vacuum): from 17 s (32 atoms, 28 k-points, bands at 37 k-points) to 31 s (48 atoms, 16 k-points, bands at 28 k-points) on 16 vCPUs (AMD EPYC), summing to 78 s.", "r²SCAN single point with band energies, 2 runs (8 atoms, bands at 1 k-point): 5 s (72 k-points) and 5 s (108 k-points) on 4 vCPUs (AMD EPYC).", "HSE06 single point (8 atoms, 72 k-points): 6 s on 16 vCPUs (AMD EPYC).", "HSE06 single point, 3 runs (cell with vacuum): from 70 s (24 atoms, 12 k-points) to 1.9 min (32 atoms, 6 k-points) on 16 vCPUs, summing to 4.8 min.", "Together these used 4.1 vCPU-hours.", "These runs were for 3 cuts of its faces together."]}}